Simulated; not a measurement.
{"formula": "Ca3Pd4As4", "space_group": "Immm", "property": "relaxed structure and formation energy", "method": {"name": "r²SCAN", "program": "dft", "known_error": "On compounds other than oxides and halides in our tests, it missed measured formation enthalpies by 0.06 eV per atom and volumes by 1.6% on average. Its competing phases and elements may have used any of our builds. Put on one zero, their energies agreed within 0.13 meV per atom in nine of ten, but about one magnetic run in fifty ended in another state."}, "notes": ["A learned potential took the relaxation's first steps, and DFT finished it. No distortion of lower symmetry was looked for, except any that an order of spins or orbitals brings, so the crystal may be unstable against one.", "The hull is built from a list of measured and predicted phases of these elements, in the same method. Most of those were relaxed by a learned potential and then loosely by DFT, which in a few left the potential's cell as it was.", "In our tests the cohesive energies of 22 transition metals missed by 0.4 eV per atom on average, and a compound carries its elements' errors in proportion.", "The states at the Fermi level are averaged over about 0.1 eV.", "A label such as Ca1 counts that element's sites, in the structure's order.", "The formation energy is relative to fcc Ca, fcc Pd (ferromagnetic in r²SCAN, unlike the real metal; the moments lower that metal by about 10 meV per Pd atom) and black As (not its usual form)."], "structure": {"cell": {"a": 4.132, "b": 4.269, "c": 25.093}, "sites": [["Ca", "2a", 0, 0, 0], ["Ca", "4j", 0.5, 0, 0.3527], ["Pd", "4i", 0, 0, 0.2504], ["Pd", "4j", 0.5, 0, 0.0953], ["As", "4i", 0, 0, 0.4497], ["As", "4j", 0.5, 0, 0.1922]], "relaxed_in": "r²SCAN", "before_relaxation": {"source": "a calculated one from the Alexandria database", "space_group": "Immm", "cell": {"a": 4.157, "b": 4.325, "c": 25.191}, "sites": [["Ca", "2a", 0, 0, 0], ["Ca", "4j", 0.5, 0, 0.3524], ["Pd", "4i", 0, 0, 0.2506], ["Pd", "4j", 0.5, 0, 0.0952], ["As", "4i", 0, 0, 0.4495], ["As", "4j", 0.5, 0, 0.1925]]}}, "values": {"formation_energy_eV_per_atom": -0.944, "energy_above_hull_meV_per_atom": 20, "cohesive_energy_eV_per_atom": 4.05, "band_gap_eV": 0.0, "states_at_fermi_level_per_eV_per_atom": 0.44, "unenhanced_sommerfeld_coefficient_mJ_per_K2_per_mol_of_atoms": 1.04, "density_g_per_cm3": 6.34, "volume_Å3_per_atom": 20.12, "magnetic_order": "none", "dimensions_of_bonding": 3, "is_polar": false, "nearest_neighbours_Å": {"Pd–As": 2.42, "Ca–Pd": 3.16, "Ca–As": 3.18}, "neighbours": {"Ca1": "4 Pd at 3.16 Å and 8 As at 3.23 Å", "Ca2": "6 As (4 at 3.18 and 2 at 3.19 Å) [CaAs₆ trigonal prism]", "Pd1": "4 As (2 at 2.53 and 2 at 2.58 Å) and 4 Pd at 2.97 Å [PdAs₄ tetrahedron]", "Pd2": "3 As (2 at 2.42 and 1 at 2.43 Å) and 6 Ca (2 at 3.16 and 4 at 3.24 Å) [PdAs₃ trigonal plane]", "As1": "2 Pd at 2.42 Å, 1 As at 2.52 Å and 6 Ca (2 at 3.19 and 4 at 3.23 Å)", "As2": "5 Pd (1 at 2.43, 2 at 2.53 and 2 at 2.58 Å) and 4 Ca at 3.18 Å"}, "lowest_mixture_of_other_formulas": [{"formula": "Ca5Pd6As6", "space_group": "Pmma", "share_of_atoms": 0.515, "formation_energy_eV_per_atom": -0.997, "structure_is_by_analogy": true}, {"formula": "Ca2Pd3As3", "space_group": "Immm", "share_of_atoms": 0.485, "formation_energy_eV_per_atom": -0.917, "structure_is_by_analogy": true}], "energy_above_that_mixture_meV_per_atom": 14}, "notes_on_the_results": {"notes": ["Through its 8 As, Ca1 shares faces with 4 Ca, edges with 8 Ca and 4 Pd, and corners with 8 Ca and 8 Pd. Through its 6 As, Ca2 shares faces with 2 Ca, edges with 4 Ca and 8 Pd, and corners with 8 Ca (Ca–As–Ca 135 to 138°) and 8 Pd. Through its 4 As, Pd1 shares edges with 4 Ca and 4 Pd, and corners with 8 Ca and 8 Pd (Pd–As–Pd 110 to 125°). Through its 3 As, Pd2 shares edges with 6 Ca, and corners with 4 Ca and 6 Pd (Pd–As–Pd 124 to 125°).", "The crystal lies 20 meV per atom above another structure of this formula, one built by analogy with a form of Sr₃Pd₄As₄, in space group Pmmm. That structure has a formation energy of −0.964 eV per atom and 20.1 Å³ per atom, and is listed with 11 atoms in its primitive cell. On its own mesh of k-points, that structure's gap is zero in r²SCAN.", "The relaxed crystal is itself among the listed phases, one from Alexandria.", "No lower state came from starting with parallel or opposed spins."]}, "run_times": {"relaxation_and_ground_state": ["The learned potential PET-MAD, first guess at the structure, which DFT may not use (11 atoms): 12 s on 4 vCPUs (AMD EPYC).", "r²SCAN single point, 8 runs (11 atoms): from 15 s (49 k-points, spin-polarised) to 33 s (400 k-points) on 4 vCPUs (Intel Xeon), summing to 3.0 min.", "r²SCAN single point, 4 runs (22 atoms, spin-polarised, light settings): from 17 s (72 k-points) to 38 s (100 k-points) on 16 vCPUs, summing to 93 s.", "r²SCAN relaxation (11 atoms, 200 k-points, 4 steps): 15 s on 16 vCPUs (Intel Xeon).", "r²SCAN single point with band energies (11 atoms, 200 k-points, bands at 174 k-points): 20 s on 16 vCPUs (AMD EPYC).", "Together these used 47 vCPU-minutes."]}}